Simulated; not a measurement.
{"formula": "CaCu3Ga2Sb2O12", "space_group": "Pn-3", "property": "band gap and magnetic moments under pressure", "method": {"name": "r²SCAN, from cells of slightly less and more volume with the shape and atoms relaxed, at 0 K", "program": "dft", "known_error": "In our tests of r²SCAN on nine mostly stiff crystals without moments, the gap's dE/d ln V was on average 1.0 eV from the measured one and its dE/dP 7 meV per GPa, though a soft crystal's error per GPa can be many times that, and those tests say nothing of a magnet's slopes."}, "notes": ["The slopes leave out spin–orbit coupling, which can change them.", "The remaining notes are on the crystal's structure and ground state.", "r²SCAN can choose the wrong magnetic order, or give one to a crystal that really has none."], "caution": "The crystal's structure or ground state is in some doubt; see the notes after the results.", "values": {"gap_slope_with_pressure_meV_per_GPa": 6.5, "gap_slope_with_log_volume_eV": -1.34, "least_direct_gap_slope_with_log_volume_eV": -7.72, "log_moment_slope_with_log_volume": 0.04, "hydrostatic_bulk_modulus_GPa": 208}, "structure": {"origin_choice": 2, "cell": {"a": 7.458}, "sites": [["Ca", "2a", 0.25, 0.25, 0.25], ["Cu", "6d", 0.25, 0.75, 0.75], ["Ga", "4b", 0, 0, 0], ["Sb", "4c", 0.5, 0.5, 0.5], ["O", "24h", 0.0543, 0.573, 0.7498]], "relaxed_in": "r²SCAN", "starting_structure": "a calculated one from the Open Quantum Materials Database"}, "ground_state": {"method": "r²SCAN", "program": "dft", "energy_above_hull_meV_per_atom": 32, "band_gap_eV": 1.82, "band_gap_with_spin_orbit_eV": 1.81, "magnetic_order": "ferromagnetic"}, "notes_on_the_results": {"notes": ["With 2% less and more volume (steps of 0.02 in ln V), and the shape and atoms relaxed, in the same magnetic order, the pressure changes by +4.36 and −3.97 GPa, which is a bulk modulus of 208 GPa.", "The r²SCAN gap changes by +26 meV when squeezed and by −28 meV when stretched, so dE/d ln V is −1.34 eV and dE/dP is 6.5 meV per GPa.", "The least direct gap changes by +156 meV when squeezed and by −153 meV when stretched, so its dE/d ln V is −7.72 eV and its dE/dP is 37.1 meV per GPa.", "The integral of the spin density's size, which is 0.17 μB per atom, changes by −0.08% when squeezed and by +0.08% when stretched, so d ln m/d ln V is 0.04. The net moment doesn't change.", "The remaining notes are on the crystal's structure and ground state.", "Without a U, the gap in r²SCAN of a compound with moments on an open d shell can be several times too narrow."]}, "run_times": {"this_property": ["r²SCAN relaxation in a fixed cell, 3 runs (40 atoms, 5×5×5 k-mesh, spin-polarised): from 22 s (1 step) to 34 s (3 steps) on 16 vCPUs (AMD EPYC), summing to 88 s.", "r²SCAN single point with band energies, 3 runs (40 atoms, 5×5×5 k-mesh, bands at 21 k-points, spin-polarised): 27 to 32 s each on 16 vCPUs (AMD EPYC), summing to 87 s.", "Together these used 47 vCPU-minutes."]}}